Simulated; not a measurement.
{"property": "adsorption energy", "adsorbate": "BH3", "adsorbate_name": "borane", "adsorbate_formula": "H3B", "surface": "bare NiSi(010), in the setting Pnma, whose b is the shortest axis", "series": ["Adsorption of compounds of B on bare NiSi(010), in the setting Pnma, whose b is the shortest axis, changing the ligands", "Adsorption of the compounds MH3 on bare NiSi(010), in the setting Pnma, whose b is the shortest axis, changing the central atom M", "Adsorption of BH3 on bare silicides and aluminides, changing the compound"], "definition": "The energy of the slab with one adsorbate, less those of the relaxed clean slab and the free adsorbate, so that a negative one means binding. It has no zero-point, thermal or spin–orbit term.", "method": "Plane-wave PAW DFT, with a dipole correction and Gaussian smearing of 0.2 eV, extrapolated to none. r²SCAN+rVV10 relaxed the slabs at a cutoff of 570 eV with a shifted 2×2 mesh, and their energies are single points with a shifted 3×3 mesh. rev-vdW-DF2, vdW-DF2 and RPBE each relaxed the lowest structure and its references again, with no search of its own (so a looser form may be lower in it) and with the slab scaled to its own lattice, at 510 eV (570 for vdW-DF2). The free adsorbate is in a box, at Γ with 0.01 eV of smearing. The DFT code's cutoffs are the middle of a smooth edge, and its single points have its search for lower electronic states. The slab's runs have no spin.", "slab": "The slab was cut from the bulk crystal, with 5 atomic layers. The lowest 2 are held at the bulk's places. Its cell has 40 Ni and 40 Si, and one adsorbate on one side, which is 0.89 per nm².", "search": "The learned potential PET-MAD with D3 and another learned potential proposed poses from 208 starts and 48 further moves. DFT took a few steps in 10 trials, and went on to relax 4. The search was for the whole molecule, and didn't look for its reactions, whose products may lie much lower. Starts were put in contact, so a barrier may lie between the gas and a structure here.", "known_errors": "This sort of face wasn't checked against measurements. On others r²SCAN+rVV10 mostly bound small adsorbates too strongly, with mean errors of 23% for atoms, radicals and CO on bare metals, 31% for other molecules there and 41% on bare conducting compounds. Against the RPA on its own structures, on Cu, Ru, Mo and TiN, r²SCAN+rVV10 bound molecules more strongly by 0.42 eV on average (44%, in 38 cases), and atoms and radicals by 0.45 eV (12%, in 17). rev-vdW-DF2 did so by 21% and 13%. In 70 random cases, two searches that were at least as thorough as this one differed by over 0.05 eV in five (by up to 1.2 eV, or about 50%), and in a sixth only one of them found a minimum with the molecule whole. So a lower structure is missed in a few per cent or more. In 25 cases, 1.3 to 2 times the area moved the energy by 0.02 eV on average (1%), and 0.19 at most. On ten metallic faces two more held layers moved CO's and O's energies by 0.06 eV on average (2%), and by 0.13 at most.", "notes": ["This five-layer slab takes a (1×2) distortion of up to 0.5 Å, which is calculated and not a measured one, and an adsorbate can change it.", "The energies count from a single molecule, but its vapour can be largely dimers or larger clusters, from which it would bind less strongly.", "The energies here count from a higher, metastable form."], "doubts": ["Some of these results are doubtful; see the notes after them."], "adsorption_energy_eV": {"r²SCAN+rVV10": -2.05, "rev-vdW-DF2": -1.77, "vdW-DF2": -0.8, "RPBE": -1.39}, "agreement": "The 4 functionals agree on the sign. They span 1.25 eV, or 61% of r²SCAN+rVV10's value.", "the_same_from_half_of_B2H6_eV": {"r²SCAN+rVV10": -0.97, "rev-vdW-DF2": -0.75, "vdW-DF2": -0.09, "RPBE": -0.42}, "log10_of_the_desorption_rate_per_s": {"about": "Only an estimate, which takes the binding energy for the barrier. Its prefactor of 1e15 per second is assumed, and could be off by two or three powers of ten. Each 0.1 eV of error in the energy is about another, and r²SCAN+rVV10 mostly binds too strongly, so the true rate is probably higher, and may lie outside the range. A reaction may come first.", "150 °C": {"r²SCAN+rVV10": -9, "range_over_the_functionals": [-9, 5]}, "300 °C": {"r²SCAN+rVV10": -3, "range_over_the_functionals": [-3, 8]}}, "in_r²SCAN+rVV10": {"geometry": {"about": "A bond here is a distance within 0.4 Å of the sum of two covalent radii, or 0.3 Å with H.", "binding": "Its B is bonded to 2 Ni and 1 Si of the surface; 1 of its H is bonded to 1 Ni of the surface.", "bonds_to_the_surface": {"adsorbate B (which had bonds to 3 H) to surface Ni": {"ang": [2.12, 2.2], "bond_index_ICOBI": [0.23, 0.32]}, "adsorbate B (which had bonds to 3 H) to surface Si": {"ang": [2.05], "bond_index_ICOBI": [0.66]}, "adsorbate H (which had bonds to 1 B) to surface Ni": {"ang": [1.75], "bond_index_ICOBI": [0.09]}}, "height_of_its_lowest_B_over_the_outermost_Ni_and_Si_ang": 1.6, "its_most_changed_bonds_free_and_adsorbed_ang": {"B–H": [[1.19, 1.314], [1.19, 1.269], [1.191, 1.194]]}, "angles_free_and_adsorbed_deg": {"at its bonded B": [[120.0, 120.0, 120.0], [104.0, 106.0, 114.6]]}, "largest_move_in_the_slab_but_for_H_ang": {"Ni": 0.22}, "shortest_distance_to_its_periodic_images_ang": 8.25}, "parts_of_the_energy_eV": {"straining_the_slab": 0.14, "straining_the_adsorbate": 1.28, "joining_the_two_in_those_shapes": -3.47}, "rVV10's_term_within_the_whole_eV": -0.16, "bader_charges_e": {"net_on_the_adsorbate's_atoms": -0.73, "at_its_closest_bonds_before_and_after": {"surface Si": [0.27, 0.83], "adsorbate B (which had bonds to 3 H)": [1.93, 1.08], "adsorbate H (which had bonds to 1 B)": [-0.65, -0.54], "surface Ni": [-0.53, -0.3]}}, "dipole_of_the_free_adsorbate_debye": 0.0, "work_function_clean_and_covered_eV": [4.81, 4.77], "d_band_centre_of_the_clean_site_from_the_fermi_level_eV": {"Ni": -1.97}, "vibrations": {"about": "Harmonic and unscaled. The slab is fixed but for atoms bonded to the adsorbate (unless 6.5 or more times as heavy as their partner), so some modes are partly the slab's. The zero-point change is with all of it fixed. The adsorbed list has only modes with over 12% of their kinetic energy on the adsorbate. Modes against the surface are rough, and those under 100 cm⁻¹ aren't listed.", "free_per_cm": [2690, 2689, 2552, 1195, 1195, 1156], "adsorbed_per_cm": [2597, 2063, 1867, 1240, 1212, 941, 726, 598, 520, 423, 366, 290, 276, 210, 208, 179, 166], "change_of_zero_point_energy_on_adsorption_eV": 0.07}, "other_relaxed_structures": [{"binding": "Its B is bonded to 2 Ni and 1 Si of the surface; 2 of its H are each bonded to 1 Ni of the surface.", "closest_bonds": ["adsorbate B (which had bonds to 3 H) to surface Si, 2.02 Å", "adsorbate H (which had bonds to 1 B) to surface Ni, 1.66 Å"], "energy_from_the_same_zero_eV": -2.03}, {"binding": "1 of its H is bonded to 1 Ni of the surface; its B is bonded to 1 Ni and 2 Si of the surface; 1 of its H is bonded to 1 Si of the surface. Within the slab 4 Ni–Si bonds opened.", "closest_bonds": ["adsorbate H (which had bonds to 1 B) to surface Ni, 1.65 Å", "adsorbate B (which had bonds to 3 H) to surface Si, 2.05 Å"], "energy_from_the_same_zero_eV": -2.0}, {"binding": "Its B is bonded to 1 Ni and 1 Si of the surface; 1 of its H is bonded to 1 Ni of the surface; 1 of its H is bonded to 1 Si of the surface. Within the slab 4 Ni–Si bonds opened.", "closest_bonds": ["adsorbate B (which had bonds to 3 H) to surface Si, 2.02 Å", "adsorbate H (which had bonds to 1 B) to surface Ni, 1.71 Å"], "energy_from_the_same_zero_eV": -1.92}], "structure": {"about": "In Å, from the slab's nearest atom, with z along the outward normal.", "cell_ang": [[10.179, 0.0, 0.0], [0.0, 11.095, 0.0], [0.0, 0.0, 24.0]], "adsorbate": ["B -0.12 -1.18 1.67", "H -1.36 -1.26 1.95", "H 0.61 -1.67 2.48", "H 0.18 0.10 1.73"], "nearest_atoms_of_the_slab": ["Si 0.00 0.00 0.00", "Ni -1.63 -1.61 0.25", "Ni 0.86 -2.21 0.00", "Si -2.42 -3.81 0.07", "Ni 0.99 1.63 -1.31", "Ni -4.15 -2.24 -0.01", "Si -0.74 -2.49 -1.60", "Ni -1.56 1.04 -1.30", "Si 1.95 -0.61 -1.35", "Ni 3.43 -1.48 0.09", "Si -3.07 -0.67 -1.32", "Si 2.69 -3.70 0.07", "Si 2.59 2.66 0.11"]}}, "as_the_other_functionals_relaxed_it": {"rev-vdW-DF2": {"lattice_longer_by_percent": 0.9, "binding": "Its B is bonded to 2 Ni and 1 Si of the surface; 1 of its H is bonded to 1 Ni of the surface. Within the slab 1 Ni–Si bond formed.", "bond_from_its_B_to_Ni_ang": 2.14, "clean_slab's_largest_move_from_r²SCAN+rVV10's_scaled_one_ang": 0.5}, "vdW-DF2": {"lattice_longer_by_percent": 4.0, "binding": "Its B is bonded to 2 Ni and 1 Si of the surface; 2 of its H are each bonded to 1 Ni of the surface.", "bond_from_its_B_to_Si_ang": 2.1, "clean_slab's_largest_move_from_r²SCAN+rVV10's_scaled_one_ang": 0.5}, "RPBE": {"lattice_longer_by_percent": 1.8, "bond_from_its_B_to_Ni_ang": 2.16}}, "orbital_levels_from_the_vacuum_eV": {"about": "An empty level within 1.2 eV of the vacuum is left out.", "r²SCAN+rVV10": {"free_adsorbate": {"highest_filled": -8.79, "lowest_empty": -2.52}}}, "notes_on_the_results": {"doubts": ["In rev-vdW-DF2 an atom of the slab far from the adsorbate moved by 0.4 Å, so that value may depend on the size of the cell, and compare two forms of the slab."]}, "runs_below": "They are those on the slab with its adsorbate, and any that ran out of memory. The references' had like inputs, and are left out with their warnings. The first steps were stopped after six on purpose, which the DFT code can call a failure.", "run_times": ["relaxations with a learned potential, and not DFT (84 atoms): 18 s on one shared H100.", "search for poses with the learned potential PET-MAD-S 1.6.0 and D3 (84 atoms): 817 s on 16 vCPUs (AMD EPYC).", "r²SCAN+rVV10 first steps from several poses in the DFT code, 3 runs (84 atoms): 192 to 696 s each on 8 vCPUs (AMD EPYC).", "r²SCAN+rVV10 relaxation (84 atoms): 171 s on 8 vCPUs (Intel Xeon).", "r²SCAN+rVV10 forces at displaced structures, for vibrations, in the DFT code, 2 runs (84 atoms): 1,930 to 6,782 s each on 8 vCPUs (AMD EPYC, Intel Xeon).", "r²SCAN+rVV10 single point, 5 runs (84 atoms): 284 to 594 s each on 8 vCPUs (AMD EPYC, Intel Xeon).", "rev-vdW-DF2 relaxation (84 atoms): 215 s on 8 vCPUs (Intel Xeon).", "rev-vdW-DF2 single point (84 atoms): 146 s on 8 vCPUs (Intel Xeon).", "vdW-DF2 relaxation (84 atoms): 486 s on 8 vCPUs (Intel Xeon).", "vdW-DF2 single point (84 atoms): 89 s on 8 vCPUs (AMD EPYC).", "RPBE relaxation (84 atoms): 136 s on 8 vCPUs (Intel Xeon).", "RPBE single point (84 atoms): 196 s on 8 vCPUs (Intel Xeon)."]}